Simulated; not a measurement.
{"formula": "Ag2CdGeTeSe3", "space_group": "Cm", "property": "point defect", "of": {"defect": "Te vacancy"}, "method": {"name": "DD-RSH-CAM supercell at one k-point, with the atoms held where r²SCAN+rVV10 left them after a search in PBEsol, and corrected for its size", "program": "VASP 6.6.1, with our DFT code for the band gap and the permittivities, and pydefect 0.10.1 for the correction", "known_error": "Seven anion vacancies' levels were 0.2 eV from measured ones on average."}, "notes": ["Those differ slightly, which adds to the error of any difference between the runs, and can by itself fail a check.", "The remaining notes are on the crystal's structure and ground state.", "r²SCAN+rVV10 puts Cu's and Ag's filled d levels too high, so such a compound's gap is typically 0.6 to 1.1 eV too narrow, and can close."], "caution": "Some of these results are doubtful; see the notes after them.", "values": {"host_band_gap_eV": 0.92, "stable_charges": [0], "further_charges_may_be_stable": true, "transition_levels": []}, "structure": {"cell": {"a": 8.529, "b": 8.358, "c": 7.38, "beta": 124.12}, "sites": [["Ag", "4b", 0, 0.2287, 0], ["Cd", "2a", 0.4705, 0, 0.4801], ["Ge", "2a", 0.9653, 0, 0.4816], ["Te", "2a", 0.3313, 0, 0.7476], ["Se", "2a", 0.8499, 0, 0.7087], ["Se", "4b", 0.3644, 0.2721, 0.2451]], "relaxed_in": "r²SCAN+rVV10", "starting_structure": "a calculated one from the Open Quantum Materials Database"}, "ground_state": {"method": "r²SCAN+rVV10", "program": "our DFT code", "energy_above_hull_meV_per_atom": 40, "magnetic_order": "none"}, "notes_on_the_results": {"notes": ["Charges from +2 to 0 were calculated, in a supercell of 48 atoms whose images lie 11.2 Å apart. There, at one mean-value k-point, away from Γ, VASP relaxed six defect structures with PBEsol, and then, with r²SCAN+rVV10, the best at each charge that the defect held. A relaxation stops, often at its first step in the second functional, once it is predicted to gain under 4 meV more in the first or 8 meV in the second, and that gain is counted. One that runs out of steps may have up to 50 meV left. The size correction (after Kumagai and Oba) uses a static permittivity of 10.6 to 11.8 by axis, from our DFT code's perturbation theory with r²SCAN. That functional gives this crystal a direct gap of only 0.20 eV, so the permittivity is a rough one, from a coarse k-mesh that avoids the points of high symmetry.", "VASP then ran DD-RSH-CAM on one of the defect's structures and on the perfect cell, with the atoms held. Those are the states that were stable in r²SCAN or might become so, and the hybrid hasn't tested any other charge. The valence-band top is the perfect cell's highest level, moved by r²SCAN's step from its k-point to the true top, and the gap of 0.9 eV is DD-RSH-CAM's by our DFT code. These values leave out spin–orbit coupling, which narrows the ground state's gap by 0.05 eV. DD-RSH-CAM's share of exact exchange falls from 100% at short range to 10% at long range, which is the inverse of the crystal's electronic permittivity, and is half way between at 0.4 Å.", "The defect is neutral at every Fermi level, with no level found in the gap. No positive state was found to be stable in the gap. No negative state was found to be stable in the gap.", "Counting from the valence-band top, the study from r²SCAN+rVV10's energies, in HSE06's gap of 0.7 eV, has no level in the gap.", "At a charge of 0, its nearest Ge (at first 2.59 Å away) moves about 0.4 Å inwards, its 2 nearest Ag (at first 2.77 Å away) move about 0.55 Å outwards, and its nearest Cd (at first 2.82 Å away) moves about 0.75 Å outwards.", "No run was made at a negative charge, since the search stops where PBEsol shows no level of the defect's own for more electrons, so such a state isn't ruled out."]}, "run_times": {"this_property": ["Our DFT code, r²SCAN DFPT permittivity and Born charges with their ground state (8 atoms, 180 k-points, further k-points of its own for the field's response): 2.2 min on 16 vCPUs (AMD EPYC).", "Our DFT code, RPA@r²SCAN dielectric matrix at one q-point with its ground state (8 atoms, 3 k-points, 908 empty bands, 150 eV screening cutoff): 26 s on 16 vCPUs (AMD EPYC).", "Our DFT code, DD-RSH-CAM single point, 2 runs (8 atoms, 75 k-points): 3.1 to 3.2 min each on 16 vCPUs (AMD EPYC).", "Our DFT code, DD-RSH-CAM's screened stand-in single point with band energies, 2 runs (8 atoms, 75 k-points): 2.5 min (bands at 1 k-point) and 3.1 min (bands at 5 k-points) on 16 vCPUs (AMD EPYC).", "Our DFT code, r²SCAN single point, 2 runs (8 atoms): 15 s (45 k-points) and 33 s (180 k-points) on 4 vCPUs (Intel Xeon).", "Our DFT code, r²SCAN single point with band energies (8 atoms, 96 k-points, bands at 194 k-points): 19 s on 16 vCPUs (AMD EPYC).", "Our DFT code, r²SCAN single point with band energies, 3 runs (8 atoms): from 17 s (96 k-points, bands at 5 k-points) to 20 s (100 k-points, bands at 4 k-points) on 4 vCPUs, summing to 56 s.", "Our DFT code, HSE06 single point with band energies, 2 runs (8 atoms, 75 k-points): 2.3 min (bands at 1 k-point) and 3.0 min (bands at 5 k-points) on 16 vCPUs (AMD EPYC).", "Our DFT code, HSE06 single point (8 atoms, 75 k-points): 2.0 min on 16 vCPUs (AMD EPYC).", "Our DFT code, r²SCAN DFPT permittivity and Born charges with their ground state (8 atoms, 36 k-points): 2.0 min on 16 vCPUs (AMD EPYC).", "Our DFT code, r²SCAN DFPT Γ-point phonons with their ground state (8 atoms, 36 k-points): 11 min on 16 vCPUs (AMD EPYC).", "pydefect, finite-size charge corrections, 3 runs: 2 s each on 4 vCPUs (AMD EPYC), summing to 6 s.", "Its runs, timed or not, include those on the perfect crystal, and the semilocal search for the defect's structures."]}}